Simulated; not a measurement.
{"formula": "MgV4O4(PO4)4", "space_group": "P-1", "property": "band gap", "method": {"name": "HSE06, without phonons or spin–orbit coupling", "program": "dft", "known_error": "In our tests on seven magnetic oxides of Ti or V, HSE06's gap was 0.9 to 2.2 eV wider than the measured one."}, "notes": ["Whether the gap is direct is left open, since the calculated cell is nearly 2 copies of a smaller one, whose bands it folds together.", "HSE06 can hold up moments and open a false gap in a compound that is really a metal, as many with one d electron or a mixed valence are.", "The remaining notes are on the crystal's structure and ground state.", "r²SCAN+U can choose the wrong magnetic order, or give one to a crystal that really has none.", "A U can give moments to a compound with one d electron that really has none, as it does the metal SrVO₃, and VO₂, whose ions really pair."], "caution": "The crystal's structure or ground state is in some doubt; see the notes after the results.", "structure": {"cell": {"a": 5.182, "b": 7.191, "c": 10.008, "alpha": 70.08, "beta": 76.36, "gamma": 69.27}, "sites": [["Mg", "1a", 0, 0, 0], ["V", "1d", 0.5, 0, 0], ["V", "1g", 0, 0.5, 0.5], ["V", "2i", 0.4805, 0.2537, 0.2596], ["P", "2i", 0.1206, 0.9409, 0.3169], ["P", "2i", 0.1317, 0.4493, 0.8142], ["O", "2i", 0.1281, 0.7291, 0.4265], ["O", "2i", 0.1636, 0.2414, 0.9316], ["O", "2i", 0.1674, 0.4102, 0.1601], ["O", "2i", 0.1934, 0.416, 0.6657], ["O", "2i", 0.1826, 0.9214, 0.6719], ["O", "2i", 0.2144, 0.9133, 0.1648], ["O", "2i", 0.3148, 0.0282, 0.3516], ["O", "2i", 0.3377, 0.5449, 0.8351], ["O", "2i", 0.33, 0.348, 0.3982], ["O", "2i", 0.3999, 0.8692, 0.9076]], "relaxed_in": "r²SCAN+U (U = 1 eV on V)", "starting_structure": "a calculated one from the Alexandria database"}, "values": {"band_gap_eV": 2.44, "gap_type": null, "least_direct_gap_eV": null, "sizes_of_the_largest_moments_within_atomic_spheres_μB": {"V": 0.78}}, "ground_state": {"method": "r²SCAN+U", "program": "dft", "energy_above_hull_meV_per_atom": 64, "band_gap_eV": 1.03, "magnetic_order": "ferromagnetic", "kind_of_order_is_decided_in_this_method": false}, "notes_on_the_results": {"notes": ["The remaining notes are on the crystal's structure and ground state.", "The magnetic order is undecided, since the lowest states are too close to rank with confidence.", "The gap depends on the order: in r²SCAN+U and on the same k-points, another state, with opposed spins and no net moment, has a gap that is 0.09 eV wider."]}, "run_times": {"this_property": ["HSE06 single point with band energies (29 atoms, 24 k-points, bands at 8 k-points, spin-polarised): 1.9 min on 16 vCPUs (AMD EPYC)."]}}